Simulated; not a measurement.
{"formula": "TaVCSe2", "space_group": "P3m1", "property": "magnetic moments under pressure", "method": {"name": "r²SCAN+rVV10, from cells of slightly less and more volume with the shape and atoms relaxed, at 0 K", "program": "dft", "known_error": "In our tests of r²SCAN on three strongly magnetic metals, the net moment's fall with pressure was within 12% of the measured one in two of them, but three times too small in YFe₂, and in 29 crystals whose d ln m/d ln V was 1 or more, another meta-GGA found no magnetic order in half, and typically differed by a factor of two in the rest."}, "notes": ["Its molecules, chains or layers are only weakly bound to one another, so the modulus, and any slope per GPa, is rough.", "The values leave out spin–orbit coupling."], "caution": "The crystal's structure or ground state is in some doubt; see the notes after the results.", "values": {"log_moment_slope_with_log_volume": 9.08, "hydrostatic_bulk_modulus_GPa": 52.7}, "structure": {"cell": {"a": 3.233, "c": 8.923}, "sites": [["Ta", "1a", 0, 0, 0], ["V", "1b", "1/3", "2/3", 0.2467], ["C", "1c", "2/3", "1/3", 0.1306], ["Se", "1a", 0, 0, 0.4341], ["Se", "1b", "1/3", "2/3", 0.7975]], "relaxed_in": "r²SCAN+rVV10", "starting_structure": "a calculated one from the Open Quantum Materials Database"}, "ground_state": {"method": "r²SCAN+rVV10", "program": "dft", "energy_above_hull_meV_per_atom": 71, "magnetic_order": "antiferromagnetic", "kind_of_order_is_decided_in_this_method": false}, "notes_on_the_results": {"notes": ["With 2% less and more volume (steps of 0.02 in ln V), and the shape and atoms relaxed, in the same magnetic order, the pressure changes by +1.21 and −0.90 GPa, which is a bulk modulus of 52.7 GPa. Each 1% of volume changes a by 0.14% and c by 0.72%.", "The integral of the spin density's size, which is 0.10 μB per atom, changes by −21.16% when squeezed and by +15.16% when stretched, so d ln m/d ln V is 9.08.", "The remaining notes are on the crystal's structure and ground state.", "The magnetic order is undecided, since the lowest states are too close to rank with confidence. DFT often gives a metal weak moments that the real one lacks, so this one's may not be real."]}, "run_times": {"this_property": ["r²SCAN+rVV10 relaxation in a fixed cell, 9 runs (10 atoms, 528 k-points, spin-polarised): from 37 s (2 steps) to 58 s (4 steps) on 16 vCPUs, summing to 7.6 min."]}}